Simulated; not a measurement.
{"formula": "TbNi2B2C", "space_group": "I4/mmm", "property": "surface energy and work function", "of": {"face": "(1 0 1)", "termination": "half a plane of Tb, with Ni at 0.84 Å beneath it as cut"}, "method": {"name": "r²SCAN on a slab", "program": "our DFT code", "known_error": "In our r²SCAN tests, work functions were 0.2 eV too low on average and up to 0.7 (37 faces of 16 crystals), and five elements' mean surface energies within 21% of measurement; compounds' are untested."}, "notes": ["The slab has no spin, so any moment that Ni would take up at the face is left out.", "The surface stress is rough: in our test on one face of a metal, it went from 0.8 to 1.9 N/m with the mesh and the thickness.", "The cut leaves half of one plane on each side, and a face that ends in a whole plane can have very different values.", "The slab is bare and stoichiometric. A learned potential (PET-OMat) chose its cut and starting positions, from which r²SCAN relaxed it. A reconstruction may have been missed, and no other thickness was tried.", "The remaining notes are on the crystal's structure and ground state.", "Tb is calculated as trivalent, with its 4f electrons held in the core, so their moment and levels are left out. Its PAW file is pslibrary's, regenerated with an added f projector that was set by agreement with VASP."], "structure": {"cell": {"a": 3.54, "c": 10.314}, "sites": [["Tb", "2a", 0, 0, 0], ["Ni", "4d", 0, 0.5, 0.25], ["B", "4e", 0, 0, 0.3554], ["C", "2b", 0, 0, 0.5]], "relaxed_in": "r²SCAN", "starting_structure": "a measured one from the Crystallography Open Database", "slab": {"atoms": 60, "thickness_A": 16.7, "surface_cell": {"a": 5.73, "b": 7.08, "gamma": 72.0}}}, "values": {"surface_energy_J_per_m2": 2.14, "work_function_eV": 2.57, "tensile_surface_stress_averaged_over_directions_N_per_m": 0.9, "outer_atoms_move_out_from_slab_middle_A": {"Tb": -0.21}}, "ground_state": {"method": "r²SCAN", "program": "our DFT code", "energy_above_hull_meV_per_atom": 0, "magnetic_order_without_4f_moments": "none"}, "notes_on_the_results": {"notes": ["The cut breaks 20.7 Tb–Ni (3.13 Å), 10.4 Ni–B (2.08 Å), 10.4 Ni–Ni (2.50 Å), 10.4 Tb–C (2.50 Å) and 10.4 Tb–Tb (3.54 Å) bonds per nm², besides 20.7 Tb–B (2.91 Å) contacts, for the two new faces together.", "Another cut of this face gives 2.35 J/m², as the mean of its two sides."]}, "run_times": {"this_property": ["The learned potential PET-OMat, first guess at the structure, which DFT may not use (6 atoms): 8 s on 4 vCPUs (AMD EPYC).", "The learned potential PET-OMat, screening and relaxations of candidate slabs, 3 runs (at most 112 atoms): from 37 s (1 face) to 3.8 min (12 faces) on 16 vCPUs (AMD EPYC), summing to 5.3 min.", "Our DFT code, r²SCAN relaxation in a fixed cell, 4 runs (cell with vacuum): from 23 s (30 atoms, 56 k-points, 5 steps) to 2.4 min (30 atoms, 121 k-points, 6 steps) on 16 vCPUs, summing to 5.5 min.", "Our DFT code, r²SCAN single point, 5 runs: from 20 s (18 atoms, 256 k-points, cell with vacuum) to 3.5 min (60 atoms, 80 k-points, cell with vacuum) on 16 vCPUs (Intel Xeon), summing to 8.8 min.", "Our DFT code, r²SCAN single point, 3 runs (6 atoms): from 65 s (3,328 k-points) to 2.2 min (3,190 k-points) on 4 vCPUs (Intel Xeon), summing to 4.9 min.", "Together these used 5.6 vCPU-hours.", "These runs were for 4 cuts of its faces together."]}}